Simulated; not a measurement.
{"formula": "Ti3ZnN", "space_group": "P6_3/mmc", "property": "electric field gradients and quadrupole couplings", "method": {"name": "r²SCAN", "program": "dft", "known_error": "In our tests on 74 crystals, 83 quadrupole couplings of various elements lay typically 10% from the measured ones, and within 25% four times in five, though small ones can be far off."}, "notes": ["The gradients are for atoms at rest. Vzz is the tensor's principal value of largest size. A coupling is the size of eQVzz/h, for the isotope's tabulated quadrupole moment Q (Stone, IAEA, INDC(NDS)-0833, 2021)."], "caution": "Some of these results are doubtful; see the notes after them.", "structure": {"cell": {"a": 5.683, "c": 4.876}, "sites": [["Ti", "6h", 0.8324, 0.6648, 0.25], ["Zn", "2c", "1/3", "2/3", 0.25], ["N", "2a", 0, 0, 0]], "relaxed_in": "r²SCAN", "starting_structure": "a calculated one from the Alexandria database"}, "values": {"sites": {"Ti": {"Vzz_1e21_V_per_m2": -5.1, "asymmetry": 0.69, "isotope": "49Ti", "quadrupole_coupling_size_MHz": 30.5, "highest_NQR_line_MHz": 6.2}, "Zn": {"Vzz_1e21_V_per_m2": 0.0}, "N": {"Vzz_1e21_V_per_m2": -1.66, "asymmetry": 0.0, "Vzz_axis": "along c", "isotope": "14N", "quadrupole_coupling_size_MHz": 0.821, "highest_NQR_line_MHz": 0.615}}}, "ground_state": {"method": "r²SCAN", "program": "dft", "energy_above_hull_meV_per_atom": 101, "magnetic_order": "none"}, "notes_on_the_results": {"notes": ["By Löwdin's projections, N's p orbital along the axis of Vzz holds 1.40 electrons, and the two across it 1.42 each on average. These counts move charge from anions to cations, so they compare only between sites with like neighbours, and to about 0.03 electron. In our tests an imbalance of under 0.2 electron followed the gradient poorly.", "At Zn, Vzz is under 0.005 in size, and is counted as zero.", "At Ti, a coarser mesh of k-points may change the gradient by up to a quarter, or by 0.04 × 10²¹ V/m² where it is small.", "The remaining notes are on the crystal's structure and ground state.", "The crystal lies 101 meV per atom above another structure of this formula, one from the Materials Project in space group Cmcm."]}, "run_times": {"this_property": ["r²SCAN single point with electric field gradients (10 atoms, 3,825 k-points): 13 s on 16 vCPUs (AMD EPYC).", "r²SCAN single point with electric field gradients (10 atoms, 1,573 k-points): 19 s on 4 vCPUs (AMD EPYC).", "r²SCAN single point (10 atoms, 810 k-points): 16 s on 4 vCPUs (AMD EPYC).", "Together these used 5.8 vCPU-minutes."]}}